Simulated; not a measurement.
{"formula": "Tl3BiPu2Te6", "space_group": "C2/m", "property": "band gap", "method": {"name": "HSE06, without phonons or spin–orbit coupling", "program": "dft", "known_error": "We have no test on such magnets, and in our tests on four magnetic dioxides of actinides HSE06 missed the measured gap by 0.3 eV on average."}, "notes": ["Whether the gap is direct is judged in the zone of the magnetic cell, which is twice as large as the crystal's primitive cell and folds its bands.", "Spin–orbit coupling, which is left out, may narrow or close this gap.", "In our tests on 266 insulators with bismuth, it took 0.45 eV off the gap in the median, and up to 1.7.", "HSE06 with spin–orbit coupling isn't set up here for magnets.", "The remaining notes are on the crystal's structure and ground state.", "A partly filled 5f shell has several states in r²SCAN, and a calculation can end in one that is up to 0.1 eV per atom above the lowest, with another gap and another ranking of the magnetic orders.", "The ground state's band edges weren't searched for again with spin–orbit coupling, so its gap with that may be too wide. The ground state's two gaps alone don't show whether spin–orbit coupling has inverted the bands.", "r²SCAN+rVV10 can choose the wrong magnetic order, or give one to a crystal that really has none."], "caution": "The crystal's structure or ground state is in some doubt; see the notes after the results.", "values": {"band_gap_eV": 1.0, "gap_type": "direct", "least_direct_gap_eV": 1.0, "band_gap_with_spin_orbit_eV": null}, "structure": {"cell": {"a": 7.796, "b": 13.731, "c": 8.369, "beta": 108.63}, "sites": [["Tl", "2a", 0, 0, 0], ["Tl", "4g", 0, 0.3313, 0], ["Bi", "2d", 0, 0.5, 0.5], ["Pu", "4h", 0, 0.1661, 0.5], ["Te", "4i", 0.2394, 0, 0.7223], ["Te", "8j", 0.2401, 0.3337, 0.7197]], "relaxed_in": "r²SCAN+rVV10", "starting_structure": "a calculated one from the Alexandria database"}, "ground_state": {"method": "r²SCAN+rVV10", "program": "dft", "energy_above_hull_meV_per_atom": 6, "band_gap_eV": 0.55, "band_gap_with_spin_orbit_eV": 0.25, "magnetic_order": "antiferromagnetic"}, "notes_on_the_results": {"notes": ["The remaining notes are on the crystal's structure and ground state.", "The ground state's moments on plutonium are the spins alone, without the orbital moments that spin–orbit coupling brings. The real moments on plutonium, and their order, may be quite different, or they may vanish.", "Against the structure on which the magnetic orders were first compared, the lowest one's relaxation strains the crystal by up to 2.4%."]}, "run_times": {"this_property": ["HSE06 single point with band energies, 2 runs (24 atoms, 8 k-points, bands at 2 k-points, spin-polarised): 31 to 34 min each on 32 vCPUs (Intel Xeon).", "PBEsol+U single point, 2 runs (24 atoms, 4 k-points, spin-polarised): 2.2 to 4.3 min each on 4 vCPUs (Intel Xeon).", "PBEsol+U search for the lowest filling of the orbitals (24 atoms, 4 k-points, spin-polarised, light settings): 9.3 min on 16 vCPUs (Intel Xeon).", "Together these used 38 vCPU-hours."]}}